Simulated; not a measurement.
{"formula": "Nb2AuIn", "space_group": "I4/mmm", "property": "orbital make-up of the electronic states", "method": {"name": "r²SCAN, with Löwdin's projections of the states", "program": "our DFT code", "known_error": "In our tests on 61 crystals, our DFT code and VASP agreed within 0.05 eV on a centre and 1 point on a share nine times in ten, but another choice of orbitals often changes a share by 10 to 60% of itself, and typically moves a centre by 0.1 eV, or by 0.3 for an early metal's d and 0.7 for a metal's p."}, "notes": ["Our DFT code projects the states on free atoms' orbitals, made orthogonal by Löwdin's method, and our own script averages over energy, so counts and shares are approximate.", "A shell's centre is the mean energy of the middle 80% of its filled states, over all its element's atoms, and its marks are the means around their 10% and 90% points. Its count includes its share of the bonds, so a formally empty shell has one too.", "Energies are from the Fermi level, and states are counted down to −12 eV, or −17 for Nb 4d, In 5s and In 5p. A shell may have gaps between its marks, so its centre is a mean and needn't be a level. Weight in a distant band can pull a mark far out, and the centre too.", "Densities of states are of both spins, and are converged to about 5%, except beside narrow peaks and in dips. Those at the Fermi level are averaged over about 0.1 eV, so beside a steep edge they take in its tail.", "The rest of the states lies in shells that aren't named, such as most elements' outer s, or in no orbital, as between the atoms. Most metals' empty p shells aren't projected on, so their neighbours' counts and shares take in part of that weight.", "These states are calculated without spin–orbit coupling, which would split Au 5d and In 5p."], "values": {"filled_shells": {"Nb 4d": {"electrons_per_atom": 4.3, "centre_eV": -1.81, "lower_mark_eV": -5.1, "upper_mark_eV": -0.3}, "Au 5d": {"electrons_per_atom": 9.5, "centre_eV": -5.14, "lower_mark_eV": -5.8, "upper_mark_eV": -3.4}, "In 5s": {"electrons_per_atom": 1.1, "centre_eV": -6.42, "lower_mark_eV": -8.5, "upper_mark_eV": -2.1}, "In 5p": {"electrons_per_atom": 2.4, "centre_eV": -3.09, "lower_mark_eV": -6.3, "upper_mark_eV": -0.6}}, "states_at_the_fermi_level_per_eV_per_atom": 0.67, "mean_states_per_eV_per_atom_in_ranges_from_the_fermi_level": {"−1.5 to 0 eV": 0.9, "−0.3 to 0 eV": 0.93, "0 to 0.3 eV": 0.48, "0 to 1.5 eV": 0.39}, "shares_at_the_fermi_level_percent": {"Nb 4d": 78, "In 5p": 8, "Au 5d": 6, "In 5s": 1, "the rest": 7}, "states_at_the_fermi_level_per_eV_per_atom_of_its_element": {"Nb 4d": 1.05, "Au 5d": 0.15, "In 5s": 0.023, "In 5p": 0.23}}, "structure": {"cell": {"a": 4.014, "c": 9.048}, "sites": [["Nb", "4d", 0, 0.5, 0.25], ["Au", "2a", 0, 0, 0], ["In", "2b", 0, 0, 0.5]], "relaxed_in": "r²SCAN", "starting_structure": "a calculated one from the Alexandria database"}, "ground_state": {"method": "r²SCAN", "program": "our DFT code", "energy_above_hull_meV_per_atom": 17, "magnetic_order": "none"}, "notes_on_the_results": {"notes": ["Within 1.5 eV of the Fermi level the density of states, per eV and atom and averaged over about 0.1 eV, is highest (1.12) at −0.45 eV. It stays above half of that from −2.73 to +0.08 eV, which reaches beyond those 1.5 eV. Within 1.5 eV of the Fermi level it is lowest (0.22) at +0.60 eV."]}, "run_times": {"this_property": ["Our DFT code, r²SCAN single point with density of states (4 atoms, 10×10×10 k-mesh, 18×18×18 k-mesh for the density of states): 27 s on 4 vCPUs (AMD EPYC)."]}}